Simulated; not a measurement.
{"series": "The ions of BH₃₋ₙ(SH)ₙ, in the gas", "what_changes": "the number of H ligands that SH replaces, n", "about": "These values are gathered from the members' own records, and the series may have further members that aren't given here. A pair of members is compared in the methods that have both. The methods disagree on it if two put it in opposite orders, each by more than any stated margin, and it's otherwise too close to tell if one is within that margin. Signs are counted likewise. A percentage is null where the mean size is within the margin. Agreement between methods doesn't show that they're right.", "quantities": [{"quantity": "the vertical ionisation energy, in eV", "methods_and_checks": ["Single points in PySCF, in a triple-zeta basis with diffuse functions (quadruple zeta for CCSD(T)), on ωB97X-D3(BJ) structures, with a shared spin–orbit shift and, unless the value is vertical, zero-point energy. A member may never have been made. The check that follows covers only the members that are marked as within it. On 58 measured vertical ionisation energies of main-group molecules (all closed-shell, and mostly halides, hydrides and organics), ωB97M-V is off by a mean of 0.14 eV (1.3%), which passes the limit of 3% that was set beforehand, as do its trends."], "members": [{"member": "BH3", "note": "It's within the check.", "ωB97M-V": 13.18, "PBE0-D3(BJ)": 13.02, "r²SCAN-D4": 12.94, "B2GP-PLYP-D3(BJ)": 13.15, "CCSD(T)": 13.29}, {"member": "B(SH)3", "ωB97M-V": 9.82, "PBE0-D3(BJ)": 9.59, "r²SCAN-D4": 9.45, "B2GP-PLYP-D3(BJ)": 9.74, "CCSD(T)": 9.88}], "agreement": {"margin": 0.05, "all methods": {"on_each_member's_sign": {"agree": 2, "disagree": 0}, "on_each_pair's_order": {"agree": 1, "disagree": 0}}, "PBE0-D3(BJ) against ωB97M-V": {"on_each_member's_sign": {"agree": 2, "disagree": 0}, "on_each_pair's_order": {"agree": 1, "disagree": 0}, "mean_difference": -0.195, "mean_absolute_difference_as_percent_of_the_mean_size": 1.7, "mean_absolute_difference_in_changes_between_members_as_percent_of_their_mean_size": 2.1}, "r²SCAN-D4 against ωB97M-V": {"on_each_member's_sign": {"agree": 2, "disagree": 0}, "on_each_pair's_order": {"agree": 1, "disagree": 0}, "mean_difference": -0.305, "mean_absolute_difference_as_percent_of_the_mean_size": 2.7, "mean_absolute_difference_in_changes_between_members_as_percent_of_their_mean_size": 3.9}, "B2GP-PLYP-D3(BJ) against ωB97M-V": {"on_each_member's_sign": {"agree": 2, "disagree": 0}, "on_each_pair's_order": {"agree": 1, "disagree": 0}, "mean_difference": -0.055, "mean_absolute_difference_as_percent_of_the_mean_size": 0.5, "mean_absolute_difference_in_changes_between_members_as_percent_of_their_mean_size": 1.5}, "CCSD(T) against ωB97M-V": {"on_each_member's_sign": {"agree": 2, "disagree": 0}, "on_each_pair's_order": {"agree": 1, "disagree": 0}, "mean_difference": 0.085, "mean_absolute_difference_as_percent_of_the_mean_size": 0.7, "mean_absolute_difference_in_changes_between_members_as_percent_of_their_mean_size": 1.5}}}, {"quantity": "the adiabatic ionisation energy, in eV", "methods_and_checks": ["Single points in PySCF, in a triple-zeta basis with diffuse functions (quadruple zeta for CCSD(T)), on ωB97X-D3(BJ) structures, with a shared spin–orbit shift and, unless the value is vertical, zero-point energy. A member may never have been made. Each ion has the lowest form that any start reached. Other isomers weren't searched for, and may lie lower. The check that follows covers only the members that are marked as within it. On 34 measured adiabatic ionisation energies of main-group molecules (mostly small hydrides, halides and alkyls, and none of Ga, In, Sn or Zn), ωB97M-V is off by a mean of 0.16 eV (1.6%), which passes the limit of 3% that was set beforehand, as do its trends."], "members": [{"member": "BH3", "note": "It's within the check.", "ωB97M-V": 11.87, "PBE0-D3(BJ)": 11.75, "r²SCAN-D4": 11.71, "B2GP-PLYP-D3(BJ)": 11.86, "CCSD(T)": 11.98}, {"member": "B(SH)3", "ωB97M-V": 9.61, "PBE0-D3(BJ)": 9.44, "r²SCAN-D4": 9.37, "B2GP-PLYP-D3(BJ)": 9.56, "CCSD(T)": 9.72}], "agreement": {"margin": 0.05, "all methods": {"on_each_member's_sign": {"agree": 2, "disagree": 0}, "on_each_pair's_order": {"agree": 1, "disagree": 0}}, "PBE0-D3(BJ) against ωB97M-V": {"on_each_member's_sign": {"agree": 2, "disagree": 0}, "on_each_pair's_order": {"agree": 1, "disagree": 0}, "mean_difference": -0.145, "mean_absolute_difference_as_percent_of_the_mean_size": 1.4, "mean_absolute_difference_in_changes_between_members_as_percent_of_their_mean_size": 2.2}, "r²SCAN-D4 against ωB97M-V": {"on_each_member's_sign": {"agree": 2, "disagree": 0}, "on_each_pair's_order": {"agree": 1, "disagree": 0}, "mean_difference": -0.2, "mean_absolute_difference_as_percent_of_the_mean_size": 1.9, "mean_absolute_difference_in_changes_between_members_as_percent_of_their_mean_size": 3.5}, "B2GP-PLYP-D3(BJ) against ωB97M-V": {"on_each_member's_sign": {"agree": 2, "disagree": 0}, "on_each_pair's_order": {"agree": 1, "disagree": 0}, "mean_difference": -0.03, "mean_absolute_difference_as_percent_of_the_mean_size": 0.3, "mean_absolute_difference_in_changes_between_members_as_percent_of_their_mean_size": 1.8}, "CCSD(T) against ωB97M-V": {"on_each_member's_sign": {"agree": 2, "disagree": 0}, "on_each_pair's_order": {"agree": 1, "disagree": 0}, "mean_difference": 0.11, "mean_absolute_difference_as_percent_of_the_mean_size": 1.0, "mean_absolute_difference_in_changes_between_members_as_percent_of_their_mean_size": 0.0}}}, {"quantity": "the peak of the total cross section for ionisation by electrons, in Å²", "methods_and_checks": ["The binary-encounter-Bethe (BEB) model, on PySCF's Hartree–Fock orbitals with its threshold moved to DFT's ionisation energy, or on G₀W₀'s levels from ωB97X-D3(BJ). Both have core potentials beyond Ne. On 13 measured peak cross sections of main-group molecules (etchants, CO2 and halides of Si, Ga, Ge and Sn), BEB on Hartree–Fock's levels is off by a mean of 1.54 Å² (20.6%), and it misses the limits that were set beforehand (20% in values, 50% in their differences, and 85% of those with the right sign). On those 13, BEB on G₀W₀'s levels is off by 22.7%, and misses the limits too. On 7 more (alcohols, oxides of nitrogen and C2H2), which are too few to judge, the two are off by 12.5% and 20.6%, or 16.1% and 19.5% with a rough value for SiMe4."], "members": [{"member": "BH3", "BEB on Hartree–Fock's levels": 3.24, "BEB on G₀W₀'s levels": 3.23}, {"member": "B(SH)3", "BEB on Hartree–Fock's levels": 13.3, "BEB on G₀W₀'s levels": 14.4}], "agreement": {"BEB on G₀W₀'s levels against BEB on Hartree–Fock's levels": {"on_each_member's_sign": {"agree": 2, "disagree": 0}, "on_each_pair's_order": {"agree": 1, "disagree": 0}, "mean_difference": 0.545, "mean_absolute_difference_as_percent_of_the_mean_size": 6.7, "mean_absolute_difference_in_changes_between_members_as_percent_of_their_mean_size": 11.0}}}, {"quantity": "the mean static electronic polarisability, in Å³", "methods_and_checks": ["ωB97M-V without its VV10 term, in PySCF, with all electrons in x2c-TZVPPall and diffuse functions. The polarisability is the electronic part alone, from the dipole in small static fields. The check that follows covers only the members that are marked as within it. On 16 measured polarisabilities (of hydrides, halides, three metallocenes and OsO4), ωB97M-V is off by a mean of 0.31 Å³ (3.6%), which passes the limit of 6% that was set beforehand, as do its trends."], "members": [{"member": "BH3", "ωB97M-V": 2.6}, {"member": "B(SH)3", "ωB97M-V": 11.7}]}]}